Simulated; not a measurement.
{"formula": "TlZnP3O9", "space_group": "Pbcm", "property": "electric field gradients and quadrupole couplings", "method": {"name": "r²SCAN", "program": "dft", "known_error": "In our tests on 74 crystals, 83 quadrupole couplings of various elements lay typically 10% from the measured ones, and within 25% four times in five, though small ones can be far off."}, "notes": ["The gradients are for atoms at rest. Vzz is the tensor's principal value of largest size. A coupling is the size of eQVzz/h, for the isotope's tabulated quadrupole moment Q (Stone, IAEA, INDC(NDS)-0833, 2021). A site's number counts its element's sites in the structure's order.", "Spin–orbit coupling is left out, which can move the gradients at and beside Tl. In our tests it moved some heavy elements' by next to nothing, and Bi's in Bi₂Se₃ by over half.", "We haven't compared a gradient at Tl with measurement, so the known error doesn't cover it.", "The remaining notes are on the crystal's structure and ground state.", "The gap in r²SCAN is typically 20 to 30% too narrow, by our tests.", "With spin–orbit coupling a gap in r²SCAN is usually too narrow, so it needn't be nearer the real one than the gap without."], "caution": "The crystal's structure or ground state is in some doubt; see the notes after the results.", "values": {"sites": {"Tl": {"Vzz_1e21_V_per_m2": -12.5, "asymmetry": 0.52}, "Zn": {"Vzz_1e21_V_per_m2": -2.44, "asymmetry": 0.66, "Vzz_axis": "towards a neighbouring O", "isotope": "67Zn", "quadrupole_coupling_size_MHz": 7.18, "highest_NQR_line_MHz": 2.01}, "P1": {"Vzz_1e21_V_per_m2": -7.34, "asymmetry": 0.47}, "P2": {"Vzz_1e21_V_per_m2": -7.62, "asymmetry": 0.46}, "O1": {"Vzz_1e21_V_per_m2": 14.0, "asymmetry": 0.36, "isotope": "17O", "quadrupole_coupling_size_MHz": 8.68, "highest_NQR_line_MHz": 2.54}, "O2": {"Vzz_1e21_V_per_m2": 8.95, "asymmetry": 0.43, "isotope": "17O", "quadrupole_coupling_size_MHz": 5.54, "highest_NQR_line_MHz": 1.61}, "O3": {"Vzz_1e21_V_per_m2": 8.31, "asymmetry": 0.33, "isotope": "17O", "quadrupole_coupling_size_MHz": 5.14, "highest_NQR_line_MHz": 1.51}, "O4": {"Vzz_1e21_V_per_m2": 8.75, "asymmetry": 0.4, "isotope": "17O", "quadrupole_coupling_size_MHz": 5.41, "highest_NQR_line_MHz": 1.58}, "O5": {"Vzz_1e21_V_per_m2": 13.9, "asymmetry": 0.31, "isotope": "17O", "quadrupole_coupling_size_MHz": 8.59, "highest_NQR_line_MHz": 2.53}}}, "structure": {"cell": {"a": 5.116, "b": 11.915, "c": 13.086}, "sites": [["Tl", "4d", 0.0399, 0.1234, 0.25], ["Zn", "4a", 0, 0, 0], ["P", "4c", 0.7476, 0.25, 0], ["P", "8e", 0.489, 0.0841, 0.6352], ["O", "4d", 0.4343, 0.8825, 0.25], ["O", "8e", 0.1037, 0.6562, 0.0475], ["O", "8e", 0.203, 0.0618, 0.629], ["O", "8e", 0.3258, 0.4958, 0.5986], ["O", "8e", 0.4526, 0.703, 0.5832]], "relaxed_in": "r²SCAN", "starting_structure": "a measured one from the Crystallography Open Database"}, "ground_state": {"method": "r²SCAN", "program": "dft", "energy_above_hull_meV_per_atom": 0, "magnetic_order": "none"}, "notes_on_the_results": {"notes": ["The remaining notes are on the crystal's structure and ground state.", "The ground state's band edges weren't searched for again with spin–orbit coupling, so its gap with that may be too wide."]}, "run_times": {"this_property": ["r²SCAN single point with electric field gradients (56 atoms, 60 k-points): 27 s on 16 vCPUs (AMD EPYC)."]}}